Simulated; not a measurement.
{"material": "amorphous SiO₂/largely crystalline HfO₂ with an oxide layer of 50% Ge and 50% Mo", "family": "dipole layers between amorphous silica and largely crystalline hafnia", "design": {"dopant": "Mo", "codopant": "Ge", "share": 50}, "added_cations_1e14_per_cm2": {"Ge": 3.63, "Mo": 3.63}, "method": "Learned potentials made this structure. NEP89 quenched the two films, and PET-MAD relaxed them, and then, with every mass set to 25 u, melted the middle of the stack at 5000 K, held it at 3200 K for 4.5 ps, cooled it to 1400 K in 9 ps and then to 100 K, and relaxed it. r²SCAN at 500 eV (PAW, Γ point, dipole correction) then relaxed it for up to 12 steps, towards 0.12 eV/Å. Atoms tagged 0 stayed where the potentials put them, and those tagged 2 moved as one body. The undoped stacks' and crystalline oxides' values were calculated beforehand in the DFT code, with the same PAW files. A threshold shift is the vacuum step of a blank, which is the same stack with a layer of HfO₂, less this stack's.", "check_against_measurements": "This method missed its check: for six elements, differences between mean shifts were 0.32 V off, where 0.25 was allowed and predicting no change gives 0.44. That supports a large change's direction, and not its size. The other quantities are unchecked. No measured shift was compared for Ge. No measured shift was compared for Mo.", "limits": "There is no silicon channel, gate metal or fixed charge, and the layer was put at the interface by hand. The potentials have no explicit long-range electrostatics. PET-MAD's energies favour large dipoles more than r²SCAN's do, so it probably exaggerates differences between layers. The slab's free faces can set its gap. The melt's height is fixed by an assumed volume for each oxide, which the added thickness mostly repeats.", "note": "This is one small glass. Its step scatters from glass to glass by 0.6 to 1.2 V, depending on the layer, so only the mean of many is a prediction. A state's shares are as the DFT code divides it among the atoms, and another division would give other shares.", "zero_of_the_shifts": "The blank only adds HfO₂ to HfO₂, which should shift nothing, yet its vacuum step lies 0.26 ± 0.05 V from that of the stack with no layer, for an unknown cause. So the zero of these shifts is unsure by about that much, and those from the blank were mostly more negative than the measured ones.", "threshold_shift_of_all_cells_V": {"mean": -0.362, "standard_error": 0.067, "cells": 127, "mean_from_the_stack_with_no_layer": -0.097}, "r2SCAN": {"vacuum_step_hafnia_less_silica_eV": -0.702, "slab_gap_eV": 2.453, "highest_filled_state_shares": {"Si": 0.0, "O": 0.95, "Hf": 0.05, "Ge": 0.0, "Mo": 0.0}, "lowest_empty_state_shares": {"Si": 0.01, "O": 0.41, "Hf": 0.03, "Ge": 0.0, "Mo": 0.55}, "threshold_shift_V": -0.149, "largest_force_left_eV_per_angstrom": 0.096, "dopants": {"Ge": {"effective_coordination_number": 4.11, "oxygen_bond_angstrom": 1.768, "share_of_its_oxygens_on_Si": 0.41, "share_of_its_oxygens_on_Hf": 0.41}, "Mo": {"effective_coordination_number": 3.87, "oxygen_bond_angstrom": 1.773, "share_of_its_oxygens_on_Si": 0.06, "share_of_its_oxygens_on_Hf": 0.56}}, "Si_O_Si_bridges": 43, "oxygens_on_one_Si": 10, "O_O_bonds": 0}, "structure_from_the_learned_potentials": {"cell_angstrom": [10.5, 10.5, 30.0], "elements": "Si O Si O O O O O O Si O O O O Si Si O Si O Si O O O O Si O Si Si O O Si O O Si Si Si O O O Si O Si O O O Si Si Si Si O O O O O O O O O O O Si Si O O Si O O Si O O O O O O O Hf Hf O O Hf O O O Hf O O Hf O Hf O O Hf O Hf O O Hf Hf O O Hf O O Hf O O O O Hf Hf Hf O O O O O Hf O Hf O O O O O O O O Hf Hf O O O Hf Hf Hf O O O O O O Hf Hf O O O O O O O O Ge O Ge O O Mo Mo O Mo O O Ge O O O Ge O O O O Mo", "tags": "0001010000110101000111100111100111110110010100100001100100011101111000111121211111212121212121111122121121212222111221222221121112212212122212221111111111111111111111111111", "positions_angstrom": [[9.522, 5.212, 6.45], [1.116, 10.161, 7.66], [8.882, 2.516, 6.443], [2.442, 9.463, 11.662], [2.77, 6.05, 5.617], [1.496, 2.335, 14.168], [8.828, 3.955, 5.666], [6.67, 3.954, 9.016], [2.35, 8.626, 5.735], [1.227, 9.735, 6.07], [9.14, 6.52, 15.224], [4.263, 3.025, 14.437], [7.623, 1.512, 6.176], [4.036, 8.142, 10.124], [9.323, 7.994, 6.389], [3.461, 4.508, 9.166], [2.025, 3.406, 5.355], [4.542, 7.228, 8.9], [2.175, 1.933, 7.405], [3.22, 0.295, 11.14], [8.828, 1.316, 10.475], [0.692, 1.662, 9.647], [2.956, 1.656, 11.994], [5.944, 7.46, 8.082], [6.15, 8.318, 6.702], [4.754, 10.437, 11.374], [1.884, 5.321, 11.6], [10.236, 7.991, 9.461], [2.887, 0.458, 9.55], [8.635, 5.38, 7.817], [1.447, 2.0, 5.948], [7.09, 9.946, 10.485], [6.204, 2.036, 10.867], [6.235, 0.494, 11.382], [10.478, 2.855, 13.732], [10.326, 1.609, 11.022], [1.71, 0.561, 5.227], [4.234, 3.137, 9.535], [0.303, 5.466, 11.836], [3.375, 7.465, 6.185], [9.518, 6.581, 5.607], [9.311, 5.629, 11.23], [7.717, 8.217, 6.282], [4.516, 5.705, 9.424], [3.365, 7.484, 7.811], [2.111, 4.739, 6.331], [2.568, 8.075, 10.846], [8.258, 4.146, 8.792], [6.875, 0.624, 7.342], [3.033, 4.495, 7.626], [9.944, 7.774, 7.895], [0.99, 10.115, 14.648], [2.604, 4.386, 12.696], [5.924, 9.937, 6.794], [8.842, 2.826, 8.041], [9.713, 9.449, 9.908], [4.935, 7.755, 5.73], [0.576, 4.932, 6.829], [10.242, 9.147, 5.701], [1.314, 7.895, 9.816], [8.446, 10.403, 9.749], [5.776, 2.676, 9.441], [5.98, 1.523, 8.334], [9.347, 6.956, 10.31], [7.331, 9.73, 13.819], [8.943, 4.386, 10.239], [8.234, 5.805, 12.424], [1.67, 0.915, 8.558], [10.326, 1.927, 6.071], [8.086, 10.448, 8.187], [2.166, 4.712, 10.117], [2.554, 6.78, 11.805], [8.385, 1.31, 17.477], [4.97, 8.816, 20.975], [1.444, 4.623, 24.768], [1.493, 10.281, 19.549], [8.449, 6.068, 23.238], [6.403, 4.963, 14.853], [8.402, 6.224, 21.029], [10.176, 7.782, 20.656], [0.759, 2.228, 16.705], [1.692, 1.04, 21.122], [6.692, 2.232, 22.762], [9.806, 2.652, 18.021], [1.437, 2.18, 24.705], [4.872, 6.206, 21.092], [3.192, 3.475, 24.344], [1.527, 6.273, 20.972], [6.694, 3.482, 24.349], [10.324, 4.064, 19.335], [4.947, 9.874, 24.765], [3.198, 2.315, 20.611], [10.19, 7.475, 22.747], [3.174, 7.605, 20.665], [8.243, 0.953, 21.063], [10.273, 6.525, 19.159], [8.683, 10.468, 19.332], [4.764, 10.161, 19.4], [6.697, 10.202, 22.951], [8.45, 9.88, 24.762], [6.72, 2.216, 20.601], [3.197, 4.946, 22.953], [3.258, 1.002, 19.091], [6.555, 7.506, 20.689], [10.193, 10.201, 22.941], [10.26, 9.208, 19.216], [3.192, 2.225, 22.757], [6.485, 5.875, 19.187], [4.947, 0.817, 23.242], [10.197, 8.729, 24.331], [1.444, 0.814, 23.23], [10.185, 2.229, 22.751], [1.474, 10.197, 17.372], [7.919, 9.432, 17.483], [5.868, 8.302, 18.786], [8.445, 2.187, 24.714], [4.947, 6.065, 23.241], [6.376, 7.419, 15.941], [3.198, 8.728, 24.335], [6.707, 7.48, 22.756], [3.2, 7.474, 22.752], [3.199, 10.198, 22.944], [4.941, 4.626, 24.773], [6.049, 2.328, 16.377], [2.39, 3.712, 19.564], [1.446, 7.432, 24.7], [4.956, 1.077, 21.058], [7.531, 6.513, 14.123], [8.606, 5.232, 19.206], [8.456, 7.436, 24.713], [6.696, 4.953, 22.959], [1.449, 8.809, 21.004], [8.444, 0.821, 23.236], [1.446, 6.06, 23.234], [1.432, 5.317, 18.971], [4.94, 2.183, 24.718], [5.036, 3.552, 20.172], [4.952, 7.433, 24.711], [8.446, 4.63, 24.769], [10.195, 4.947, 22.948], [8.165, 8.735, 20.426], [6.702, 8.73, 24.341], [10.192, 3.476, 24.34], [1.448, 9.874, 24.755], [3.27, 0.976, 15.776], [8.931, 9.408, 13.683], [10.408, 2.867, 12.079], [3.116, 8.967, 19.157], [6.741, 8.265, 13.557], [0.962, 5.344, 16.937], [5.218, 10.339, 17.284], [2.955, 2.809, 13.293], [10.344, 1.156, 19.212], [4.868, 5.115, 19.352], [7.023, 10.419, 15.271], [9.552, 1.599, 14.214], [6.648, 0.798, 16.841], [1.621, 0.754, 16.009], [10.142, 4.206, 14.489], [7.048, 7.88, 17.469], [4.918, 4.477, 17.458], [8.915, 4.321, 17.084], [10.01, 5.188, 15.983], [3.79, 5.569, 15.287], [8.331, 6.765, 17.782], [7.878, 3.355, 19.471], [10.191, 0.067, 13.587], [6.593, 0.768, 19.062], [6.856, 0.432, 12.86], [3.434, 6.149, 19.036], [0.249, 0.346, 11.971], [4.891, 4.374, 15.647]]}, "structure_after_r2SCAN": {"cell_angstrom": [10.5, 10.5, 30.0], "elements": "Si O Si O O O O O O Si O O O O Si Si O Si O Si O O O O Si O Si Si O O Si O O Si Si Si O O O Si O Si O O O Si Si Si Si O O O O O O O O O O O Si Si O O Si O O Si O O O O O O O Hf Hf O O Hf O O O Hf O O Hf O Hf O O Hf O Hf O O Hf Hf O O Hf O O Hf O O O O Hf Hf Hf O O O O O Hf O Hf O O O O O O O O Hf Hf O O O Hf Hf Hf O O O O O O Hf Hf O O O O O O O O Ge O Ge O O Mo Mo O Mo O O Ge O O O Ge O O O O Mo", "tags": "0001010000110101000111100111100111110110010100100001100100011101111000111121211111212121212121111122121121212222111221222221121112212212122212221111111111111111111111111111", "positions_angstrom": [[9.522, 5.212, 6.45], [1.116, 10.161, 7.66], [8.882, 2.516, 6.443], [2.423, 9.404, 11.672], [2.77, 6.05, 5.617], [1.394, 2.288, 14.194], [8.828, 3.955, 5.666], [6.67, 3.954, 9.016], [2.35, 8.626, 5.735], [1.227, 9.735, 6.07], [8.899, 6.188, 15.36], [4.199, 2.65, 14.336], [7.623, 1.512, 6.176], [4.024, 8.128, 10.128], [9.323, 7.994, 6.389], [3.471, 4.494, 9.166], [2.025, 3.406, 5.355], [4.542, 7.228, 8.9], [2.175, 1.933, 7.405], [3.152, 0.256, 11.144], [8.778, 1.232, 10.479], [0.646, 1.628, 9.612], [2.755, 1.627, 11.909], [5.944, 7.46, 8.082], [6.15, 8.318, 6.702], [4.684, 10.48, 11.477], [1.901, 5.258, 11.621], [10.206, 7.925, 9.479], [2.869, 0.415, 9.544], [8.635, 5.38, 7.817], [1.447, 2.0, 5.948], [6.953, 9.916, 10.387], [6.2, 1.997, 10.885], [6.195, 0.444, 11.39], [10.359, 2.667, 13.713], [10.288, 1.526, 10.988], [1.71, 0.561, 5.227], [4.251, 3.129, 9.535], [0.322, 5.364, 11.873], [3.375, 7.465, 6.185], [9.518, 6.581, 5.607], [9.337, 5.516, 11.247], [7.717, 8.217, 6.282], [4.516, 5.702, 9.414], [3.365, 7.484, 7.811], [2.111, 4.739, 6.331], [2.552, 8.028, 10.847], [8.258, 4.146, 8.792], [6.875, 0.624, 7.342], [3.033, 4.495, 7.626], [9.944, 7.774, 7.895], [1.037, 9.966, 14.494], [2.64, 4.325, 12.71], [5.924, 9.937, 6.794], [8.842, 2.826, 8.041], [9.596, 9.336, 9.951], [4.935, 7.755, 5.73], [0.576, 4.932, 6.829], [10.242, 9.147, 5.701], [1.289, 7.872, 9.823], [8.374, 10.333, 9.752], [5.791, 2.663, 9.458], [5.98, 1.523, 8.334], [9.373, 6.843, 10.324], [7.354, 9.416, 13.688], [8.982, 4.303, 10.221], [8.241, 5.596, 12.422], [1.67, 0.915, 8.558], [10.326, 1.927, 6.071], [8.086, 10.448, 8.187], [2.182, 4.675, 10.127], [2.553, 6.729, 11.8], [8.105, 0.757, 17.414], [4.703, 8.134, 20.841], [1.152, 3.919, 24.687], [1.22, 9.604, 19.458], [8.158, 5.364, 23.157], [6.341, 4.526, 14.876], [8.18, 5.595, 20.985], [9.884, 7.09, 20.569], [0.457, 1.782, 16.701], [1.412, 0.345, 21.027], [6.4, 1.528, 22.681], [9.497, 2.07, 18.077], [1.146, 1.476, 24.624], [4.536, 5.535, 21.045], [2.901, 2.772, 24.263], [1.199, 5.607, 20.868], [6.402, 2.778, 24.268], [10.037, 3.447, 19.389], [4.655, 9.17, 24.684], [2.92, 1.624, 20.531], [9.899, 6.771, 22.666], [2.896, 6.949, 20.584], [7.946, 0.27, 20.983], [9.914, 5.89, 19.009], [8.415, 9.808, 19.265], [4.491, 9.482, 19.27], [6.405, 9.498, 22.87], [8.158, 9.176, 24.682], [6.431, 1.535, 20.526], [2.905, 4.242, 22.872], [3.011, 0.331, 19.002], [6.294, 6.815, 20.624], [9.902, 9.498, 22.86], [9.983, 8.549, 19.157], [2.9, 1.521, 22.676], [6.24, 5.078, 19.394], [4.656, 0.113, 23.162], [9.905, 8.025, 24.25], [1.153, 0.11, 23.149], [9.894, 1.525, 22.67], [1.239, 9.697, 17.267], [7.726, 8.862, 17.418], [5.516, 7.508, 18.633], [8.153, 1.483, 24.633], [4.656, 5.361, 23.16], [6.082, 7.038, 15.689], [2.907, 8.024, 24.254], [6.416, 6.776, 22.675], [2.909, 6.77, 22.671], [2.907, 9.494, 22.863], [4.649, 3.922, 24.692], [5.772, 1.733, 16.309], [2.107, 3.014, 19.464], [1.155, 6.728, 24.619], [4.688, 0.369, 20.965], [7.403, 6.158, 14.114], [8.277, 4.595, 19.148], [8.165, 6.732, 24.632], [6.404, 4.249, 22.878], [1.177, 8.119, 20.906], [8.153, 0.117, 23.155], [1.154, 5.356, 23.153], [1.143, 4.658, 18.957], [4.648, 1.479, 24.637], [4.735, 2.85, 20.14], [4.66, 6.729, 24.63], [8.155, 3.927, 24.688], [9.904, 4.243, 22.868], [7.856, 8.069, 20.316], [6.41, 8.026, 24.26], [9.901, 2.772, 24.259], [1.156, 9.17, 24.674], [3.103, 0.83, 16.055], [8.97, 9.175, 13.563], [10.354, 2.754, 12.066], [2.842, 8.295, 19.052], [6.807, 7.946, 13.396], [0.756, 4.828, 16.918], [5.064, 9.614, 17.152], [2.823, 2.702, 13.268], [10.073, 0.496, 19.116], [4.584, 4.436, 19.355], [6.958, 9.961, 15.179], [9.483, 1.358, 14.124], [6.432, 0.228, 16.763], [1.472, 0.418, 16.057], [9.847, 3.967, 14.457], [6.691, 7.419, 17.278], [4.829, 3.899, 17.471], [8.708, 3.816, 17.086], [9.766, 4.787, 16.036], [3.735, 5.103, 15.357], [7.714, 6.123, 17.749], [7.648, 2.644, 19.376], [10.189, -0.124, 13.477], [6.314, 0.134, 18.957], [6.902, 0.204, 12.813], [3.155, 5.461, 18.988], [0.239, 0.235, 11.876], [4.835, 3.889, 15.654]]}, "run_times": ["melt and quench of 2 cells with the learned potential PET-MAD, 64 runs (172 atoms): 2,213 to 8,244 s each on 4 vCPUs (AMD EPYC, Intel Xeon).", "r²SCAN relaxation, 128 runs (172 atoms): 115 to 1,035 s each on 16 vCPUs (AMD EPYC, Intel Xeon).", "HSE06 single point, 4 runs (172 atoms): 483 to 725 s each on 16 vCPUs (AMD EPYC, Intel Xeon)."]}